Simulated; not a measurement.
{"material": "Y₂In on Si(111)", "family": "metallic compounds on silicon and germanium", "design": {"semiconductor": "Si", "face": "(111)", "contact": "Y2In"}, "name": "Y₂In on Si(111)", "semiconductor": "Si", "semiconductor_face": "(111)", "contact": "Y2In", "contact_structure": "relaxed from COD 1539401", "contact_space_group": "P6_3/mmc", "spin": "none, so any magnetic order is left out", "terminating_element": null, "segregated_element": null, "method": "Periodic cells of alternating semiconductor and contact, each with two interfaces and its own orientation of the contact, which takes the strain. The learned potential PET-MAD chose each cell's endings and arrangement. Our DFT code then relaxed all but the semiconductor's middle in r²SCAN (PAW, 480 eV). A barrier joins r²SCAN's Fermi level to the bulk's HSE06 band edges through the electrostatic potential in that middle, with spin–orbit coupling in the valence edge. It and the interface energy are means of the cell's two interfaces. The interface energy is against the bulk semiconductor and the strained contact, whose strain energy is the learned potential's, at the chemical potentials given, which are in the middle of any range that is left free, and against the pure element for any added atoms. That with no reservoir has each cell at the potentials that favour it least, of those that the two crystals allow. A relaxation has settled once its forces are under 0.12 eV/Å and the next step promises under 0.03 eV, or once they are under 0.35 eV/Å and two steps have gained under 0.03 eV.", "check_against_measurements": {"summary": "This method failed its comparison with measurements on such contacts. Against published barriers of 12 compound contacts on Si and Ge, half of them sputtered nitrides and most with one reading, it was 0.30 eV off (root mean square). The difference between two contacts was 0.36 eV off, which is worse than the 0.26 eV of predicting none, and had the right sign in only 7 of 18 pairs that differ by 0.2 eV or more. Three of the nitrides, including the worst miss, had an amorphous layer at the interface, which the calculation lacks, but it fails without them too. SiGe and interface energies are unchecked. So these values are this method's, and aren't known to be a real contact's.", "properties": {}}, "notes": ["every interface is clean and at 0 K; the search lets the outer 3 to 4 Å of each crystal mix, which for a reactive metal can take up most or all of the contact, as that may be only 11 Å thick", "the search is short and can miss the lowest arrangement, and the barriers have no image lowering or band bending", "the k-mesh is shifted to leave out the zone's centre, so states at a band's very edge aren't sampled; a negative barrier means that the Fermi level lies in the band, and its size is rough", "VASP supplied the band edges' small steps from the k-mesh to the true extrema, and the spin–orbit shift"], "caution": "Some of these results are doubtful; see the notes after them.", "electron_barrier_eV": 0.29, "hole_barrier_eV": 0.83, "hse06_band_gap_eV": 1.12, "interface_energy_J_per_m2": -0.22, "interface_energy_with_no_reservoir_J_per_m2": -0.05, "values_are": "means over the cells", "cells_without_a_result": 0, "barrier_standard_error_eV": 0.14, "barrier_standard_error_is": "from the difference between a cell's two interfaces", "chemical_potentials_against_the_elements_eV": {"Si": 0.0, "Y": -0.38, "In": -0.76}, "cells": [{"contact_face": "(10-10)", "contact_strains_percent": [-1.7, -4.9], "area_angstrom2": 102.5, "formula": "In18Si117Y43", "electron_barrier_eV": 0.42, "hole_barrier_eV": 0.7, "interface_energy_J_per_m2": -0.16, "rough_electron_barriers_at_the_semiconductors_upper_and_lower_faces_from_the_field_in_its_middle_eV": [0.16, 0.69], "k_mesh": [4, 2, 1], "largest_force_eV_per_angstrom": 0.058, "relaxation_settled": true, "thickest_mixed_layer_angstrom": 2.9, "contact_atoms": 61, "contact_atoms_over_3.6_angstrom_from_the_semiconductors": 32, "structure_from_the_learned_potential": {"lattice_angstrom": [[0.0, 6.662, 0.0], [-15.386, 0.0, 0.0], [-3.656, -3.122, 39.616]], "species": ["In", "In", "Y", "In", "Y", "Y", "Y", "In", "Y", "In", "In", "Si", "Y", "Y", "Y", "Y", "Y", "Si", "Y", "Si", "Si", "Si", "Si", "Si", "Y", "Si", "Si", "Si", "Si", "Si", "Si", "Si", "Si", "Si", "Si", "Si", "Si", "Si", "Si", "Si", "Si", "Si", "Si", "Si", "Si", "Si", "Si", "Si", "Si", "Si", "Si", "Si", "Si", "Si", "Si", "Si", "Si", "Si", "Si", "Si", "Si", "Si", "Si", "Si", "Si", "Si", "Si", "Si", "Si", "Si", "Si", "Si", "Si", "Si", "Si", "Si", "Si", "Si", "Si", "Si", "Si", "Si", "Si", "Si", "Si", "Si", "Si", "Si", "Si", "Si", "Si", "Si", "Si", "Si", "Si", "Si", "Si", "Si", "Si", "Si", "Si", "Si", "Si", "Si", "Si", "Si", "Si", "Si", "Si", "Si", "Si", "Si", "Si", "Si", "Si", "Si", "Si", "Si", "Si", "Si", "Si", "Si", "Si", "Si", "Si", "Si", "Si", "Si", "Si", "Y", "Y", "Y", "Si", "Y", "Y", "Si", "Si", "Y", "Si", "Y", "Si", "In", "Si", "In", "Y", "Y", "In", "Y", "Y", "Y", "Y", "In", "In", "In", "Y", "Y", "Y", "Y", "Y", "Y", "In", "In", "In", "Y", "Y", "Y", "Y", "Y", "Y", "In", "In", "In", "Y", "Y", "Y", "Y", "Y", "Y"], "cartesian_positions_angstrom": [[-4.8, 2.848, -16.775], [-14.947, 2.711, -16.758], [-14.964, 6.212, -16.658], [-9.656, 2.676, -16.61], [-9.879, 6.072, -16.163], [-4.605, 6.183, -16.227], [-2.206, 1.955, -15.162], [-1.869, 5.4, -14.83], [-12.357, 2.252, -14.989], [-12.574, 5.646, -14.95], [-7.328, 0.316, -14.952], [-5.065, 1.692, -14.337], [-7.47, 3.524, -14.216], [-14.893, 0.446, -13.312], [-15.129, 3.822, -13.116], [-3.944, 4.025, -12.886], [-9.806, 1.074, -12.627], [-1.926, 1.956, -12.345], [-11.395, 4.538, -12.368], [-12.726, 2.028, -12.081], [-2.005, 6.16, -12.076], [-8.698, 5.114, -11.869], [-6.325, 5.152, -11.91], [-7.488, 2.288, -11.471], [-4.547, 0.764, -11.37], [-13.793, 5.665, -11.112], [-11.844, 0.219, -10.706], [-7.566, 0.086, -10.63], [-9.457, 3.246, -10.593], [-5.596, 3.345, -10.559], [-13.839, 3.404, -10.455], [-0.358, 0.144, -10.413], [-0.728, 2.544, -10.415], [-3.869, 0.018, -8.476], [-11.576, 0.067, -8.328], [-1.807, 3.231, -8.31], [-7.675, 6.67, -8.26], [-9.57, 3.352, -8.251], [-5.714, 3.339, -8.218], [-13.438, 3.304, -8.166], [-0.095, 6.597, -8.114], [-3.767, 4.48, -7.549], [-11.504, 4.484, -7.504], [-9.624, 1.121, -7.485], [-5.726, 1.091, -7.466], [-7.651, 4.452, -7.458], [-13.503, 1.071, -7.445], [-2.023, 1.064, -7.431], [-15.373, 4.382, -7.411], [-5.77, 1.11, -5.104], [-7.693, 4.442, -5.104], [-1.923, 1.11, -5.104], [-3.846, 4.442, -5.104], [-13.462, 1.11, -5.104], [0.0, 4.442, -5.104], [-9.616, 1.11, -5.104], [-11.539, 4.442, -5.104], [-3.846, 2.221, -4.318], [-5.77, 5.552, -4.318], [0.0, 2.221, -4.318], [-1.923, 5.552, -4.318], [-11.539, 2.221, -4.318], [-13.462, 5.552, -4.318], [-7.693, 2.221, -4.318], [-9.616, 5.552, -4.318], [-3.846, 2.221, -1.963], [-5.77, 5.552, -1.963], [0.0, 2.221, -1.963], [-1.923, 5.552, -1.963], [-11.539, 2.221, -1.963], [-13.462, 5.552, -1.963], [-7.693, 2.221, -1.963], [-9.616, 5.552, -1.963], [-1.923, 3.331, -1.178], [-3.846, 0.0, -1.178], [-13.462, 3.331, -1.178], [0.0, 6.662, -1.178], [-9.616, 3.331, -1.178], [-11.539, 6.662, -1.178], [-5.77, 3.331, -1.178], [-7.693, 6.662, -1.178], [-1.923, 3.331, 1.178], [-3.846, 6.662, 1.178], [-13.462, 3.331, 1.178], [0.0, 6.662, 1.178], [-9.616, 3.331, 1.178], [-11.539, 6.662, 1.178], [-5.77, 3.331, 1.178], [-7.693, 6.662, 1.178], [0.0, 4.442, 1.963], [-1.923, 1.11, 1.963], [-11.539, 4.442, 1.963], [-13.462, 1.11, 1.963], [-7.693, 4.442, 1.963], [-9.616, 1.11, 1.963], [-3.846, 4.442, 1.963], [-5.77, 1.11, 1.963], [0.0, 4.442, 4.318], [-1.923, 1.11, 4.318], [-11.539, 4.442, 4.318], [-13.462, 1.11, 4.318], [-7.693, 4.442, 4.318], [-9.616, 1.11, 4.318], [-3.846, 4.442, 4.318], [-5.77, 1.11, 4.318], [-13.462, 5.552, 5.104], [0.0, 2.221, 5.104], [-9.616, 5.552, 5.104], [-11.539, 2.221, 5.104], [-5.77, 5.552, 5.104], [-7.693, 2.221, 5.104], [-1.923, 5.552, 5.104], [-3.846, 2.221, 5.104], [-11.514, 2.18, 7.448], [-3.85, 2.26, 7.43], [-1.932, 5.619, 7.445], [-13.54, 5.565, 7.495], [-5.766, 5.627, 7.448], [-0.037, 2.214, 7.479], [-7.71, 2.298, 7.488], [-9.609, 5.614, 7.47], [-13.443, 3.263, 8.223], [-11.59, 6.603, 8.282], [-3.837, 0.064, 8.253], [-5.727, 3.409, 8.264], [-9.677, 3.406, 8.288], [-1.959, 3.404, 8.293], [-0.062, 0.047, 8.407], [-7.67, 0.078, 8.351], [-7.664, 4.056, 10.337], [-10.187, 1.366, 10.347], [-14.82, 4.749, 10.474], [-13.028, 2.582, 10.5], [-4.521, 5.207, 10.594], [-4.497, 1.842, 10.516], [-12.911, 0.285, 10.832], [-2.068, 3.425, 10.664], [-11.137, 4.748, 10.879], [-7.16, 0.534, 10.711], [-0.323, 1.215, 11.385], [-1.775, 5.47, 11.795], [-8.83, 6.179, 12.532], [-5.837, 3.477, 12.519], [-13.374, 5.977, 13.268], [-8.574, 2.728, 13.301], [-13.077, 2.728, 13.332], [-3.407, 0.208, 13.163], [-3.102, 3.381, 13.414], [-6.128, 5.849, 14.077], [-0.702, 5.715, 14.579], [-10.726, 5.688, 14.721], [-0.53, 2.499, 15.083], [-5.828, 2.656, 15.174], [-10.84, 2.534, 15.428], [-8.351, 4.126, 16.977], [-13.413, 4.15, 16.855], [-3.232, 4.189, 16.863], [-8.29, 0.82, 16.257], [-13.425, 0.786, 16.218], [-3.272, 0.856, 16.206], [-5.792, 5.807, 17.755], [-10.896, 5.787, 17.946], [-0.613, 5.797, 17.882], [-5.808, 2.254, 18.346], [-10.909, 2.274, 18.489], [-0.582, 2.306, 18.26], [-8.36, 6.497, 19.71], [-13.445, 6.393, 19.711], [-3.194, 6.408, 19.635], [-8.355, 2.994, 20.174], [-13.452, 2.922, 20.161], [-3.179, 2.921, 19.893], [-10.901, 4.664, 21.206], [-0.59, 4.531, 21.126], [-5.799, 4.634, 20.924], [-10.954, 1.39, 21.881], [-0.615, 1.197, 21.69], [-5.778, 1.284, 21.769]]}, "structure_relaxed_in_r2scan": {"lattice_angstrom": [[0.0, 6.662, 0.0], [-15.386, 0.0, 0.0], [-3.679, -3.191, 39.618]], "species": ["In", "In", "Y", "In", "Y", "Y", "Y", "In", "Y", "In", "In", "Si", "Y", "Y", "Y", "Y", "Y", "Si", "Y", "Si", "Si", "Si", "Si", "Si", "Y", "Si", "Si", "Si", "Si", "Si", "Si", "Si", "Si", "Si", "Si", "Si", "Si", "Si", "Si", "Si", "Si", "Si", "Si", "Si", "Si", "Si", "Si", "Si", "Si", "Si", "Si", "Si", "Si", "Si", "Si", "Si", "Si", "Si", "Si", "Si", "Si", "Si", "Si", "Si", "Si", "Si", "Si", "Si", "Si", "Si", "Si", "Si", "Si", "Si", "Si", "Si", "Si", "Si", "Si", "Si", "Si", "Si", "Si", "Si", "Si", "Si", "Si", "Si", "Si", "Si", "Si", "Si", "Si", "Si", "Si", "Si", "Si", "Si", "Si", "Si", "Si", "Si", "Si", "Si", "Si", "Si", "Si", "Si", "Si", "Si", "Si", "Si", "Si", "Si", "Si", "Si", "Si", "Si", "Si", "Si", "Si", "Si", "Si", "Si", "Si", "Si", "Si", "Si", "Si", "Y", "Y", "Y", "Si", "Y", "Y", "Si", "Si", "Y", "Si", "Y", "Si", "In", "Si", "In", "Y", "Y", "In", "Y", "Y", "Y", "Y", "In", "In", "In", "Y", "Y", "Y", "Y", "Y", "Y", "In", "In", "In", "Y", "Y", "Y", "Y", "Y", "Y", "In", "In", "In", "Y", "Y", "Y", "Y", "Y", "Y"], "cartesian_positions_angstrom": [[-4.758, 2.79, -16.771], [-14.94, 2.652, -16.717], [-14.984, 6.077, -16.645], [-9.678, 2.656, -16.568], [-9.753, 6.018, -16.007], [-4.583, 6.117, -16.209], [-2.194, 2.014, -15.067], [-1.899, 5.463, -14.824], [-12.378, 2.373, -14.927], [-12.555, 5.783, -14.963], [-7.191, 0.088, -14.64], [-5.058, 1.695, -14.332], [-7.453, 3.4, -14.235], [-14.894, 0.477, -13.258], [-15.096, 3.904, -13.147], [-3.954, 4.05, -12.89], [-9.799, 1.067, -12.616], [-1.929, 2.013, -12.289], [-11.422, 4.601, -12.395], [-12.716, 2.07, -12.077], [-2.047, 6.229, -12.015], [-8.742, 5.087, -11.846], [-6.378, 5.099, -11.87], [-7.518, 2.321, -11.444], [-4.63, 0.766, -11.424], [-13.803, 5.699, -11.074], [-11.837, 0.26, -10.679], [-7.599, 0.083, -10.62], [-9.525, 3.214, -10.586], [-5.611, 3.31, -10.52], [-13.841, 3.429, -10.443], [-0.375, 0.161, -10.376], [-0.698, 2.558, -10.383], [-3.884, 0.02, -8.499], [-11.584, 0.069, -8.308], [-1.824, 3.228, -8.301], [-7.686, 6.673, -8.253], [-9.58, 3.352, -8.252], [-5.726, 3.337, -8.189], [-13.435, 3.319, -8.152], [-0.11, 6.596, -8.078], [-3.778, 4.487, -7.553], [-11.501, 4.483, -7.495], [-9.633, 1.124, -7.481], [-5.73, 1.083, -7.465], [-7.665, 4.453, -7.457], [-13.509, 1.079, -7.445], [-2.049, 1.058, -7.426], [-15.381, 4.371, -7.406], [-5.77, 1.11, -5.104], [-7.693, 4.442, -5.104], [-1.923, 1.11, -5.104], [-3.846, 4.442, -5.104], [-13.462, 1.11, -5.104], [0.0, 4.442, -5.104], [-9.616, 1.11, -5.104], [-11.539, 4.442, -5.104], [-3.846, 2.221, -4.318], [-5.77, 5.552, -4.318], [0.0, 2.221, -4.318], [-1.923, 5.552, -4.318], [-11.539, 2.221, -4.318], [-13.462, 5.552, -4.318], [-7.693, 2.221, -4.318], [-9.616, 5.552, -4.318], [-3.846, 2.221, -1.963], [-5.77, 5.552, -1.963], [0.0, 2.221, -1.963], [-1.923, 5.552, -1.963], [-11.539, 2.221, -1.963], [-13.462, 5.552, -1.963], [-7.693, 2.221, -1.963], [-9.616, 5.552, -1.963], [-1.923, 3.331, -1.178], [-3.846, 0.0, -1.178], [-13.462, 3.331, -1.178], [0.0, 6.662, -1.178], [-9.616, 3.331, -1.178], [-11.539, 6.662, -1.178], [-5.77, 3.331, -1.178], [-7.693, 6.662, -1.178], [-1.923, 3.331, 1.178], [-3.846, 6.662, 1.178], [-13.462, 3.331, 1.178], [0.0, 6.662, 1.178], [-9.616, 3.331, 1.178], [-11.539, 6.662, 1.178], [-5.77, 3.331, 1.178], [-7.693, 6.662, 1.178], [0.0, 4.442, 1.963], [-1.923, 1.11, 1.963], [-11.539, 4.442, 1.963], [-13.462, 1.11, 1.963], [-7.693, 4.442, 1.963], [-9.616, 1.11, 1.963], [-3.846, 4.442, 1.963], [-5.77, 1.11, 1.963], [0.0, 4.442, 4.318], [-1.923, 1.11, 4.318], [-11.539, 4.442, 4.318], [-13.462, 1.11, 4.318], [-7.693, 4.442, 4.318], [-9.616, 1.11, 4.318], [-3.846, 4.442, 4.318], [-5.77, 1.11, 4.318], [-13.462, 5.552, 5.104], [0.0, 2.221, 5.104], [-9.616, 5.552, 5.104], [-11.539, 2.221, 5.104], [-5.77, 5.552, 5.104], [-7.693, 2.221, 5.104], [-1.923, 5.552, 5.104], [-3.846, 2.221, 5.104], [-11.555, 2.158, 7.451], [-3.852, 2.254, 7.43], [-1.906, 5.612, 7.448], [-13.509, 5.559, 7.512], [-5.75, 5.636, 7.452], [-0.052, 2.187, 7.483], [-7.715, 2.282, 7.481], [-9.597, 5.602, 7.448], [-13.48, 3.25, 8.242], [-11.538, 6.576, 8.31], [-3.811, 0.052, 8.284], [-5.723, 3.415, 8.283], [-9.709, 3.388, 8.264], [-1.962, 3.391, 8.276], [-0.031, 0.008, 8.421], [-7.664, 0.068, 8.355], [-7.718, 3.987, 10.313], [-10.18, 1.364, 10.362], [-14.806, 4.83, 10.72], [-13.036, 2.626, 10.51], [-4.652, 5.297, 10.675], [-4.509, 1.893, 10.526], [-12.908, 0.338, 11.01], [-2.133, 3.544, 10.642], [-11.17, 4.8, 10.928], [-7.187, 0.58, 10.687], [-0.405, 1.286, 11.206], [-1.898, 5.611, 11.754], [-8.725, 6.072, 12.53], [-5.824, 3.522, 12.574], [-13.366, 5.902, 13.444], [-8.509, 2.575, 13.268], [-13.11, 2.629, 13.306], [-3.55, 0.236, 13.269], [-3.05, 3.359, 13.362], [-6.171, 5.756, 14.39], [-0.776, 5.88, 14.59], [-10.641, 5.903, 14.765], [-0.51, 2.624, 15.09], [-5.82, 2.565, 15.154], [-10.821, 2.632, 15.368], [-8.364, 4.224, 16.882], [-13.382, 4.288, 16.616], [-3.252, 4.288, 16.784], [-8.276, 0.956, 16.452], [-13.441, 0.918, 16.338], [-3.236, 0.931, 16.372], [-5.774, 5.918, 17.9], [-10.936, 5.906, 18.008], [-0.619, 5.92, 17.882], [-5.802, 2.483, 18.315], [-10.972, 2.474, 18.458], [-0.5, 2.529, 18.289], [-8.386, 6.318, 19.73], [-13.483, 6.207, 19.758], [-3.154, 6.205, 19.723], [-8.379, 2.858, 20.143], [-13.453, 2.808, 20.282], [-3.14, 2.808, 19.869], [-10.903, 4.548, 21.432], [-0.523, 4.427, 21.425], [-5.845, 4.505, 21.151], [-10.953, 1.256, 21.796], [-0.59, 1.126, 21.638], [-5.808, 1.115, 21.593]]}}, {"contact_face": "(0001)", "contact_strains_percent": [-5.6, -5.6], "area_angstrom2": 89.7, "formula": "In16Si115Y36", "electron_barrier_eV": 0.17, "hole_barrier_eV": 0.95, "interface_energy_J_per_m2": -0.28, "rough_electron_barriers_at_the_semiconductors_upper_and_lower_faces_from_the_field_in_its_middle_eV": [0.23, 0.1], "k_mesh": [4, 4, 1], "largest_force_eV_per_angstrom": 0.052, "relaxation_settled": true, "thickest_mixed_layer_angstrom": 2.5, "contact_atoms": 52, "contact_atoms_over_3.6_angstrom_from_the_semiconductors": 29, "structure_from_the_learned_potential": {"lattice_angstrom": [[-1.923, 9.993, 0.0], [-7.693, -6.662, 0.0], [-1.547, 0.783, 41.746]], "species": ["Si", "In", "In", "Y", "In", "In", "Y", "Y", "Y", "Y", "Y", "Y", "Y", "Si", "Si", "Si", "Si", "Si", "Si", "Si", "Si", "Si", "Si", "Si", "Si", "Si", "Si", "Si", "Si", "Si", "Si", "Si", "Si", "Si", "Si", "Si", "Si", "Si", "Si", "Si", "Si", "Si", "Si", "Si", "Si", "Si", "Si", "Si", "Si", "Si", "Si", "Si", "Si", "Si", "Si", "Si", "Si", "Si", "Si", "Si", "Si", "Si", "Si", "Si", "Si", "Si", "Si", "Si", "Si", "Si", "Si", "Si", "Si", "Si", "Si", "Si", "Si", "Si", "Si", "Si", "Si", "Si", "Si", "Si", "Si", "Si", "Si", "Si", "Si", "Si", "Si", "Si", "Si", "Si", "Si", "Si", "Si", "Si", "Si", "Si", "Si", "Si", "Si", "Si", "Si", "Si", "Si", "Si", "Si", "Si", "Si", "Si", "Si", "Si", "Si", "Si", "Si", "Si", "Si", "Si", "Si", "Si", "Si", "Si", "Si", "Y", "Y", "Y", "Y", "Y", "Si", "Si", "Y", "In", "In", "In", "In", "Y", "Y", "Y", "Y", "Y", "Y", "Y", "Y", "Y", "Y", "In", "In", "In", "In", "Y", "Y", "Y", "Y", "In", "In", "In", "In", "Y", "Y", "Y", "Y", "Y", "Y", "Y", "Y"], "cartesian_positions_angstrom": [[-4.654, -0.021, -15.613], [-6.024, 5.586, -15.65], [-4.824, 2.74, -15.712], [-7.803, 0.196, -15.886], [-2.4, 9.19, -15.556], [-1.636, 4.013, -15.653], [-3.639, -2.029, -13.782], [-7.711, 4.264, -13.442], [-2.155, 1.296, -13.771], [-5.788, 1.064, -13.103], [-3.832, 4.598, -13.321], [-1.861, 7.71, -13.009], [-7.669, -2.139, -13.118], [-5.834, 5.65, -11.513], [-1.984, -0.982, -11.49], [-7.747, -4.54, -11.534], [-5.591, -1.212, -11.393], [-7.654, 2.274, -11.267], [-3.769, 2.242, -11.425], [-1.938, 5.521, -11.238], [-7.602, -0.029, -10.637], [-5.693, 3.422, -10.647], [-1.87, 3.287, -10.546], [-3.903, 6.74, -10.656], [-1.942, 9.98, -10.561], [-5.842, -3.402, -10.584], [-3.829, 0.054, -10.502], [-7.668, -0.003, -8.256], [-5.744, 3.355, -8.265], [-3.853, 6.677, -8.274], [-1.903, 3.325, -8.199], [-1.918, 9.977, -8.21], [-5.792, -3.351, -8.227], [-3.851, 0.013, -8.172], [-1.918, 7.753, -7.479], [-7.683, -2.215, -7.456], [-3.833, 4.459, -7.474], [-7.682, 4.428, -7.464], [-5.773, 1.137, -7.465], [-3.856, -2.231, -7.468], [-1.91, 1.106, -7.441], [-7.693, -2.221, -5.104], [-1.923, 7.773, -5.104], [-5.77, 1.11, -5.104], [-7.693, 4.442, -5.104], [-1.923, 1.11, -5.104], [-3.846, 4.442, -5.104], [-3.846, -2.221, -5.104], [-5.77, -1.11, -4.318], [-7.693, 2.221, -4.318], [-3.846, 2.221, -4.318], [-5.77, 5.552, -4.318], [-7.693, -4.442, -4.318], [-1.923, 5.552, -4.318], [-1.923, -1.11, -4.318], [-5.77, -1.11, -1.963], [-7.693, 2.221, -1.963], [-3.846, 2.221, -1.963], [-5.77, 5.552, -1.963], [-7.693, -4.442, -1.963], [-1.923, 5.552, -1.963], [-1.923, -1.11, -1.963], [-3.846, 0.0, -1.178], [-5.77, 3.331, -1.178], [-1.923, 3.331, -1.178], [-3.846, 6.662, -1.178], [-5.77, -3.331, -1.178], [-7.693, 0.0, -1.178], [-1.923, 9.993, -1.178], [-3.846, 0.0, 1.178], [-5.77, 3.331, 1.178], [-1.923, 3.331, 1.178], [-3.846, 6.662, 1.178], [-5.77, -3.331, 1.178], [-7.693, 0.0, 1.178], [-1.923, 9.993, 1.178], [-1.923, 1.11, 1.963], [-3.846, 4.442, 1.963], [-7.693, -2.221, 1.963], [-1.923, 7.773, 1.963], [-3.846, -2.221, 1.963], [-5.77, 1.11, 1.963], [-7.693, 4.442, 1.963], [-1.923, 1.11, 4.318], [-3.846, 4.442, 4.318], [-7.693, -2.221, 4.318], [-1.923, 7.773, 4.318], [-3.846, -2.221, 4.318], [-5.77, 1.11, 4.318], [-7.693, 4.442, 4.318], [-7.693, -4.442, 5.104], [-1.923, 5.552, 5.104], [-5.77, -1.11, 5.104], [-7.693, 2.221, 5.104], [-1.923, -1.11, 5.104], [-3.846, 2.221, 5.104], [-5.77, 5.552, 5.104], [-1.952, 5.566, 7.438], [-3.853, 2.221, 7.459], [-5.782, 5.542, 7.462], [-7.666, -4.438, 7.471], [-7.7, 2.233, 7.466], [-1.932, -1.103, 7.465], [-5.764, -1.132, 7.481], [-7.712, -0.007, 8.176], [-1.906, 3.346, 8.169], [-3.848, 0.003, 8.24], [-3.878, 6.665, 8.24], [-5.774, 3.331, 8.246], [-0.015, 0.009, 8.267], [-5.746, -3.353, 8.331], [-7.774, -0.032, 10.494], [-1.871, 3.402, 10.485], [-3.865, 0.03, 10.593], [-3.894, 6.603, 10.595], [-5.78, 3.258, 10.598], [-0.09, 0.005, 10.632], [-5.73, -3.401, 10.746], [-5.864, 1.03, 11.301], [-3.821, -2.16, 11.537], [-3.848, 4.343, 11.434], [-1.992, 7.734, 11.452], [-2.025, 1.263, 11.472], [-7.629, -2.201, 11.489], [-7.696, 4.26, 11.592], [-7.694, 0.13, 13.444], [-1.86, 3.652, 13.4], [-4.391, 1.6, 13.635], [-0.462, -0.109, 13.555], [-3.774, 6.446, 13.511], [-3.499, -1.341, 13.832], [-7.285, 3.252, 13.875], [-5.773, -3.562, 13.796], [-5.378, 4.345, 15.27], [-5.338, -0.858, 15.655], [-2.068, 7.475, 15.84], [-0.952, 2.341, 15.801], [-2.262, -0.316, 16.334], [-6.811, 1.648, 16.324], [-8.058, -1.598, 17.033], [-3.693, 2.688, 17.227], [-8.337, 4.27, 17.009], [-5.201, 6.744, 17.039], [-4.937, -0.641, 18.799], [-1.014, 2.607, 19.298], [-5.845, 4.343, 19.337], [-2.053, 7.74, 18.887], [-6.834, 1.57, 19.451], [-2.928, 4.927, 19.421], [-5.839, -3.416, 19.298], [-2.094, -0.095, 19.452], [-7.76, -1.062, 20.963], [-4.077, 2.096, 21.034], [-8.69, 3.651, 21.008], [-4.865, 7.14, 20.964], [-4.924, -0.642, 22.561], [-1.074, 2.707, 22.522], [-5.861, 4.324, 22.838], [-2.007, 7.707, 22.668], [-6.858, 1.559, 23.35], [-2.954, 4.939, 22.866], [-5.849, -3.439, 22.533], [-2.025, -0.109, 22.662], [-7.582, -1.682, 24.927], [-3.759, 1.95, 24.614], [-9.137, 4.242, 24.643], [-5.03, 7.275, 24.819]]}, "structure_relaxed_in_r2scan": {"lattice_angstrom": [[-1.923, 9.993, 0.0], [-7.693, -6.662, 0.0], [-1.598, 0.562, 41.731]], "species": ["Si", "In", "In", "Y", "In", "In", "Y", "Y", "Y", "Y", "Y", "Y", "Y", "Si", "Si", "Si", "Si", "Si", "Si", "Si", "Si", "Si", "Si", "Si", "Si", "Si", "Si", "Si", "Si", "Si", "Si", "Si", "Si", "Si", "Si", "Si", "Si", "Si", "Si", "Si", "Si", "Si", "Si", "Si", "Si", "Si", "Si", "Si", "Si", "Si", "Si", "Si", "Si", "Si", "Si", "Si", "Si", "Si", "Si", "Si", "Si", "Si", "Si", "Si", "Si", "Si", "Si", "Si", "Si", "Si", "Si", "Si", "Si", "Si", "Si", "Si", "Si", "Si", "Si", "Si", "Si", "Si", "Si", "Si", "Si", "Si", "Si", "Si", "Si", "Si", "Si", "Si", "Si", "Si", "Si", "Si", "Si", "Si", "Si", "Si", "Si", "Si", "Si", "Si", "Si", "Si", "Si", "Si", "Si", "Si", "Si", "Si", "Si", "Si", "Si", "Si", "Si", "Si", "Si", "Si", "Si", "Si", "Si", "Si", "Si", "Y", "Y", "Y", "Y", "Y", "Si", "Si", "Y", "In", "In", "In", "In", "Y", "Y", "Y", "Y", "Y", "Y", "Y", "Y", "Y", "Y", "In", "In", "In", "In", "Y", "Y", "Y", "Y", "In", "In", "In", "In", "Y", "Y", "Y", "Y", "Y", "Y", "Y", "Y"], "cartesian_positions_angstrom": [[-4.492, -0.09, -15.46], [-5.93, 5.69, -15.58], [-5.01, 2.639, -15.546], [-7.682, 0.41, -15.868], [-2.298, 9.411, -15.542], [-1.575, 4.292, -15.631], [-3.766, -2.096, -13.49], [-7.724, 4.239, -13.547], [-2.154, 1.206, -13.603], [-5.808, 1.025, -12.99], [-3.828, 4.532, -13.299], [-1.878, 7.656, -13.052], [-7.651, -2.109, -13.096], [-5.859, 5.562, -11.479], [-1.965, -1.0, -11.436], [-7.713, -4.54, -11.504], [-5.672, -1.2, -11.248], [-7.705, 2.303, -11.272], [-3.799, 2.236, -11.358], [-1.958, 5.496, -11.219], [-7.668, -0.014, -10.653], [-5.735, 3.374, -10.613], [-1.87, 3.264, -10.572], [-3.92, 6.698, -10.699], [-1.956, 9.991, -10.541], [-5.82, -3.418, -10.574], [-3.832, 0.033, -10.522], [-7.69, 0.0, -8.28], [-5.753, 3.338, -8.247], [-3.867, 6.671, -8.307], [-1.906, 3.322, -8.217], [-1.936, 9.981, -8.198], [-5.788, -3.357, -8.222], [-3.855, 0.004, -8.184], [-1.933, 7.749, -7.482], [-7.688, -2.213, -7.462], [-3.837, 4.455, -7.481], [-7.69, 4.423, -7.458], [-5.782, 1.117, -7.464], [-3.856, -2.235, -7.469], [-1.924, 1.108, -7.438], [-7.693, -2.221, -5.104], [-1.923, 7.773, -5.104], [-5.77, 1.11, -5.104], [-7.693, 4.442, -5.104], [-1.923, 1.11, -5.104], [-3.846, 4.442, -5.104], [-3.846, -2.221, -5.104], [-5.77, -1.11, -4.318], [-7.693, 2.221, -4.318], [-3.846, 2.221, -4.318], [-5.77, 5.552, -4.318], [-7.693, -4.442, -4.318], [-1.923, 5.552, -4.318], [-1.923, -1.11, -4.318], [-5.77, -1.11, -1.963], [-7.693, 2.221, -1.963], [-3.846, 2.221, -1.963], [-5.77, 5.552, -1.963], [-7.693, -4.442, -1.963], [-1.923, 5.552, -1.963], [-1.923, -1.11, -1.963], [-3.846, 0.0, -1.178], [-5.77, 3.331, -1.178], [-1.923, 3.331, -1.178], [-3.846, 6.662, -1.178], [-5.77, -3.331, -1.178], [-7.693, 0.0, -1.178], [-1.923, 9.993, -1.178], [-3.846, 0.0, 1.178], [-5.77, 3.331, 1.178], [-1.923, 3.331, 1.178], [-3.846, 6.662, 1.178], [-5.77, -3.331, 1.178], [-7.693, 0.0, 1.178], [-1.923, 9.993, 1.178], [-1.923, 1.11, 1.963], [-3.846, 4.442, 1.963], [-7.693, -2.221, 1.963], [-1.923, 7.773, 1.963], [-3.846, -2.221, 1.963], [-5.77, 1.11, 1.963], [-7.693, 4.442, 1.963], [-1.923, 1.11, 4.318], [-3.846, 4.442, 4.318], [-7.693, -2.221, 4.318], [-1.923, 7.773, 4.318], [-3.846, -2.221, 4.318], [-5.77, 1.11, 4.318], [-7.693, 4.442, 4.318], [-7.693, -4.442, 5.104], [-1.923, 5.552, 5.104], [-5.77, -1.11, 5.104], [-7.693, 2.221, 5.104], [-1.923, -1.11, 5.104], [-3.846, 2.221, 5.104], [-5.77, 5.552, 5.104], [-1.952, 5.563, 7.443], [-3.863, 2.22, 7.458], [-5.781, 5.542, 7.457], [-7.674, -4.443, 7.473], [-7.703, 2.233, 7.464], [-1.934, -1.11, 7.46], [-5.767, -1.13, 7.474], [-7.711, -0.007, 8.179], [-1.918, 3.34, 8.175], [-3.848, -0.002, 8.232], [-3.879, 6.663, 8.249], [-5.782, 3.336, 8.251], [-0.02, 0.001, 8.263], [-5.747, -3.351, 8.311], [-7.771, -0.035, 10.498], [-1.918, 3.386, 10.488], [-3.882, 0.031, 10.576], [-3.902, 6.613, 10.604], [-5.822, 3.295, 10.601], [-0.12, -0.004, 10.615], [-5.748, -3.396, 10.707], [-5.868, 1.054, 11.289], [-3.832, -2.145, 11.522], [-3.878, 4.357, 11.459], [-1.973, 7.724, 11.468], [-2.045, 1.254, 11.484], [-7.661, -2.22, 11.457], [-7.744, 4.286, 11.587], [-7.696, 0.113, 13.458], [-1.857, 3.622, 13.381], [-4.461, 1.589, 13.677], [-0.376, -0.042, 13.516], [-3.724, 6.505, 13.526], [-3.492, -1.314, 13.806], [-7.222, 3.149, 13.842], [-5.792, -3.594, 13.737], [-5.402, 4.371, 15.185], [-5.362, -0.984, 15.647], [-2.006, 7.604, 15.873], [-0.839, 2.382, 15.777], [-2.283, -0.259, 16.329], [-6.7, 1.582, 16.424], [-8.028, -1.552, 17.09], [-3.572, 2.91, 17.134], [-8.298, 4.212, 17.005], [-5.133, 6.72, 17.054], [-4.888, -0.577, 18.742], [-0.996, 2.621, 19.267], [-5.815, 4.343, 19.343], [-2.06, 7.741, 18.942], [-6.843, 1.569, 19.577], [-2.909, 4.93, 19.496], [-5.806, -3.394, 19.265], [-2.066, -0.078, 19.513], [-7.703, -1.077, 20.995], [-4.071, 2.095, 21.056], [-8.678, 3.704, 20.995], [-4.891, 7.15, 20.982], [-4.913, -0.642, 22.681], [-1.073, 2.719, 22.534], [-5.863, 4.306, 22.866], [-1.984, 7.729, 22.592], [-6.853, 1.505, 23.441], [-2.955, 4.972, 22.853], [-5.826, -3.441, 22.535], [-2.022, -0.102, 22.695], [-7.553, -1.771, 24.988], [-3.788, 2.076, 24.715], [-9.063, 4.218, 24.569], [-5.044, 7.298, 24.852]]}}], "notes_on_the_results": {"notes": ["at electron barriers under 0.11 eV the Fermi level is inside r²SCAN's own conduction band, whose electrons may hold the barrier up", "in all of its cells the two crystals have mixed, so the interface isn't abrupt: the barrier there is that of the mixed layer found, and not of the contact's own crystal and face, and the interface energy includes the heat of that reaction, as far as this thin cell and short search let it go", "the search could add or remove atoms at the chemical potentials given, as if from a reservoir, and the interface energy includes what that gained; had the two crystals been their only source, with pure elements left over, the same cells would give −0.05 J/m², or less if those elements reacted in turn"]}, "run_times": ["structure search with the learned potential PET-MAD, 2 runs (167 to 178 atoms): 758 to 1,056 s each on 16 vCPUs (AMD EPYC).", "r²SCAN relaxation in our DFT code, 2 runs (167 to 178 atoms): 117 to 556 s each on 16 vCPUs (AMD EPYC, Intel Xeon).", "r²SCAN single point in our DFT code (178 atoms): 1,129 s on 16 vCPUs (Intel Xeon).", "r²SCAN single point in our DFT code (167 atoms): 176 s on 16 vCPUs (AMD EPYC)."]}